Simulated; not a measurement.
{"title": "Dissociative adsorption, on bare InAs(110): TiCl₄ dissociates at its bond to Cl", "sort": "dissociative adsorption", "process": "Steps of this sort occur in chemical vapour and atomic layer deposition. These molecules and this surface are one of many combinations that were calculated for comparison, and need not be a working process.", "equation": "TiCl₄ → TiCl₃* + Cl*", "notation": "A star marks what is bound to the surface.", "surface": "bare InAs(110)", "molecules": ["TiCl₄, titanium tetrachloride"], "series": [{"series": "on several surfaces: TiCl₄ dissociates at its bond to Cl", "what_changes": "the surface", "here": "bare InAs(110)"}, {"series": "on bare InAs(110): MCl₄ dissociates at its bond to Cl", "what_changes": "the central atom M", "here": "Ti"}, {"series": "on bare InAs(110): TiL₄ dissociates at its bond to L", "what_changes": "the ligand L", "here": "Cl"}], "method": {"slab": "The slab was cut from the bulk crystal, with 5 atomic layers and a bare, relaxed back. The lowest 2 are held. The cell has r²SCAN+rVV10's own lattice constants. For this record DFT relaxed all but the 24 held atoms of the slab's 60 (In₃₀As₃₀), in a periodic cell of 12.90 by 12.16 Å at 90° (1.57 nm²) that is 25 Å high.", "dft": "Plane-wave PAW DFT in our DFT code, with a cutoff of 510 eV (around which the plane waves fade out), a 2×2 mesh of k-points shifted from Γ by 0.5 and 0.5 of a step, Gaussian smearing of 0.01 eV and a dipole correction. Each gas is one molecule in a box, at the same cutoff. Structures were converged on r²SCAN+rVV10's own forces, to 0.03 eV/Å unless a doubt says otherwise, by our optimiser, in which a learned potential only chooses the next point. Each energy is then a single point with a search for lower electronic states, magnetic ones included. The values in HSE06-D3(BJ), rev-vdW-DF2 and RPBE are such single points on r²SCAN+rVV10's structures, and not those methods' own minima or saddles. RPBE has no dispersion term, so can put a state that dispersion binds, as it does a large adsorbed molecule, far too high.", "search": "Paths were searched with the potential PET-MAD (PET-MAD-S 1.6, learned from r²SCAN without spin), with D3(BJ) added. From 4 choices of reacting atoms it relaxed 198 poses with the bonds half made, tried to climb from 10 of them to saddles, and drove the bonds from 20 other starts, and found 23 paths, repeats included. The choices were of these sorts: with the molecule's Ti brought to an As atom bonded to three In, and its Cl to an In atom bonded to three As, across the bond between those; with the molecule's Ti brought to an As atom bonded to four In, and its Cl to an In atom bonded to three As, across the bond between those. A second learned potential made 126 further searches for saddles and relaxed 200 poses of the adsorbed gas. 4 of the lowest paths were then tried in DFT. The record gives one that runs downhill from the gas if there is one, and otherwise the lowest, preferring those without side reactions. Each saddle has a negative curvature in DFT, and was followed down on both sides. A lower path, or another reaction altogether, may exist. Any barrier between the gas and the path's start wasn't searched for in DFT.", "zero_point_terms": "They are harmonic, from the vibrations of 11 atoms at and around the reacting bonds, with all the others held. Each is for r²SCAN+rVV10's own states, and needn't suit a method whose value is between others.", "warnings": "The optimiser's points go through the program's interface for dynamics, which can warn of a trajectory's energy whenever the search jumps to an unrelated structure. A real change of electronic state at a given structure shows against its single point, and is then listed as a doubt."}, "known_errors": ["This sort of step missed our check against measurements. Against 2 measured activation energies of water's and methanol's sticking on Si(001), with zero-point terms added, r²SCAN+rVV10 was off by 0.45 eV on average (123% of their mean size), and too low in each. On the same structures the error was 0.27 eV (74%) in HSE06-D3(BJ), 0.33 eV (92%) in rev-vdW-DF2, 0.15 eV (40%) in RPBE. An apparent activation energy of sticking is only a rough measure of the saddle's energy from the gas. No precursor was checked.", "In 97 random steps of this kind, searched with one potential, a second search with twice the tries found a path more than 0.1 eV lower, or one with no barrier, in 16, where barriers averaged 0.9 eV. Three slower ones hadn't ended, and neither search can find a mechanism that wasn't among its routes.", "On our structures, mostly of non-metals, VASP's single points repeated 133 of r²SCAN+rVV10's barriers to 0.008 eV on average (1% of their mean size), and 159 reaction energies to 0.012 eV (1%). A finer k-mesh moved such values by under 0.01 eV on average (under 1%), and by 0.17 eV at most.", "Energies are electronic ones, extrapolated to no smearing, with no zero-point, thermal or entropy terms and no spin–orbit coupling. They hold for this slab and coverage, and the slab's size wasn't varied for this case."], "reacting_bonds": {"site_and_mechanism": "with the molecule's Ti brought to an As atom bonded to three In, and its Cl to an In atom bonded to three As, across the bond between those", "bonds_to_form": ["Ti61–As55", "Cl63–In49"], "bonds_to_break": ["Ti61–Cl63"], "bonds_free_to_break_or_stay": ["As55–In49"]}, "outcome": "One saddle was found on the path.", "values": [{"quantity": "barrier", "definition": "The energy of the saddle less that of the path's start.", "eV": {"r²SCAN+rVV10": 0.24, "HSE06-D3(BJ)": 0.19, "rev-vdW-DF2": 0.25, "RPBE": 0.14}, "agreement": "The slab's 3 methods with dispersion span 0.06 eV, or 25% of r²SCAN+rVV10's value.", "zero_point_term_to_add_eV": {"r²SCAN+rVV10": 0.0}}, {"quantity": "saddle's energy from the gas", "definition": "The energy of the saddle less that of the reactants apart. It's negative where the saddle lies below the gas's level.", "eV": {"r²SCAN+rVV10": -0.8, "HSE06-D3(BJ)": -1.12, "rev-vdW-DF2": -0.55, "RPBE": 0.44}, "agreement": "The slab's 3 methods with dispersion agree on the sign, and span 0.57 eV, or 71% of r²SCAN+rVV10's value. RPBE, without dispersion, has the opposite sign to r²SCAN+rVV10.", "zero_point_term_to_add_eV": {"r²SCAN+rVV10": 0.0}}, {"quantity": "reverse barrier", "definition": "The energy of the saddle less that of the path's end.", "eV": {"r²SCAN+rVV10": 0.29, "HSE06-D3(BJ)": 0.29, "rev-vdW-DF2": 0.29, "RPBE": 0.23}, "agreement": "The slab's 3 methods with dispersion span 0.00 eV, or 0% of r²SCAN+rVV10's value.", "zero_point_term_to_add_eV": {"r²SCAN+rVV10": 0.0}}, {"quantity": "largest rise", "definition": "Each method's own largest rise from one state to a later one, between the reactants and the products, among the states that it calculated. In r²SCAN+rVV10 it's from the path's start to the saddle.", "eV": {"r²SCAN+rVV10": 0.24, "HSE06-D3(BJ)": 0.19, "rev-vdW-DF2": 0.25, "RPBE": 0.44}, "agreement": "The slab's 3 methods with dispersion span 0.06 eV, or 25% of r²SCAN+rVV10's value.", "zero_point_term_to_add_eV": {"r²SCAN+rVV10": 0.0}}, {"quantity": "adsorption energy", "definition": "The energy of the path's start less that of the reactants apart. It's negative where the gas binds, before it reacts. Only places near the reacting sites were searched.", "eV": {"r²SCAN+rVV10": -1.04, "HSE06-D3(BJ)": -1.31, "rev-vdW-DF2": -0.8, "RPBE": 0.29}, "agreement": "The slab's 3 methods with dispersion agree on the sign, and span 0.51 eV, or 49% of r²SCAN+rVV10's value. RPBE, without dispersion, has the opposite sign to r²SCAN+rVV10.", "zero_point_term_to_add_eV": {"r²SCAN+rVV10": 0.01}}, {"quantity": "reaction energy", "definition": "The energy of the path's end less that of the reactants apart. It's negative where the step releases energy. The product is the minimum in which this path ends, and may not be the lowest.", "eV": {"r²SCAN+rVV10": -1.08, "HSE06-D3(BJ)": -1.41, "rev-vdW-DF2": -0.84, "RPBE": 0.21}, "agreement": "The slab's 3 methods with dispersion agree on the sign, and span 0.57 eV, or 53% of r²SCAN+rVV10's value. RPBE, without dispersion, has the opposite sign to r²SCAN+rVV10.", "zero_point_term_to_add_eV": {"r²SCAN+rVV10": 0.0}}], "rate_constants": {"about": "log₁₀ of rates in s⁻¹ over one saddle at one site, by harmonic transition-state theory. Each takes its method's energies, and r²SCAN+rVV10's quantum vibrations of the atoms that the zero-point terms cover, with those under 50 cm⁻¹ raised to that. The spread is that of the methods with dispersion. It isn't the whole error, since tunnelling, other paths, anharmonic motion and the other atoms' entropy are left out. None is given where a barrier is too low for the theory, or from a molecule that the method binds by under 3kT. They haven't been checked against measurements, and aren't rates of growth or etching.", "tables": [{"of": "From the path's start over the saddle. The molecule can desorb instead, so this doesn't rank gases by how readily they react.", "rates": [{"celsius": 100, "log10_per_second": {"r²SCAN+rVV10": 9.5, "HSE06-D3(BJ)": 10.1, "rev-vdW-DF2": 9.3, "RPBE": null}, "spread_in_decades": 0.8}, {"celsius": 200, "log10_per_second": {"r²SCAN+rVV10": 10.2, "HSE06-D3(BJ)": 10.6, "rev-vdW-DF2": 10.0, "RPBE": null}, "spread_in_decades": 0.6}, {"celsius": 300, "log10_per_second": {"r²SCAN+rVV10": 10.6, "HSE06-D3(BJ)": 11.0, "rev-vdW-DF2": 10.5, "RPBE": null}, "spread_in_decades": 0.5}, {"celsius": 400, "log10_per_second": {"r²SCAN+rVV10": 10.9, "HSE06-D3(BJ)": 11.3, "rev-vdW-DF2": 10.8, "RPBE": null}, "spread_in_decades": 0.5}]}, {"of": "Backwards from the path's end over the saddle.", "rates": [{"celsius": 100, "log10_per_second": {"r²SCAN+rVV10": 8.1, "HSE06-D3(BJ)": 8.1, "rev-vdW-DF2": 8.1, "RPBE": 8.9}, "spread_in_decades": 0.0}, {"celsius": 200, "log10_per_second": {"r²SCAN+rVV10": 8.9, "HSE06-D3(BJ)": 8.9, "rev-vdW-DF2": 8.9, "RPBE": 9.5}, "spread_in_decades": 0.0}, {"celsius": 300, "log10_per_second": {"r²SCAN+rVV10": 9.4, "HSE06-D3(BJ)": 9.4, "rev-vdW-DF2": 9.4, "RPBE": 9.9}, "spread_in_decades": 0.0}, {"celsius": 400, "log10_per_second": {"r²SCAN+rVV10": 9.8, "HSE06-D3(BJ)": 9.8, "rev-vdW-DF2": 9.8, "RPBE": 10.2}, "spread_in_decades": 0.0}]}]}, "notes": ["A separate search over sites and conformers found no product of this equation alone that lies more than 0.05 eV below this path's."], "states": {"about": "All of these are r²SCAN+rVV10's, unless a key names another method. An atom's number is its place in the cell, and a bonded neighbour is any atom within about 1.3 times the sum of the covalent radii, which at a saddle can be a mere contact. Energies count from the surface before the step, with any arriving gas far away. An imaginary wavenumber is from DFT's curvature along a direction that the optimiser's model gave, so its size is a lower limit. A slab's gap and edges are those of the whole thin slab at its k-points, surface states and underside included, so they aren't the material's own. Those points omit Γ, so they can overstate even the slab's gap, and serve only to compare states. Where a molecule has no bound empty level, its LUMO is a state of its box. The dipole is the whole cell's, and is positive where its positive end is on top.", "in_order": [{"state": "the surface before the step", "is": "a minimum", "lengths_Å": {"As55–In49": 2.61}, "bonded_neighbours_Å": {"In49": "As43 2.60, As55 2.61, As59 2.61", "As55": "In51 2.61, In49 2.61, In40 2.66"}, "bader_charges_e": {"In49": 0.74, "As55": -0.68}, "gap_eV": {"r²SCAN+rVV10": 1.69, "HSE06-D3(BJ)": 2.0}, "band_edges_from_the_vacuum_eV": {"r²SCAN+rVV10": {"highest_filled": -5.4, "lowest_empty": -3.71}, "HSE06-D3(BJ)": {"highest_filled": -5.54, "lowest_empty": -3.54}}, "dipole_e_Å": 0.0}, {"state": "the arriving gas", "is": "a molecule of TiCl₄", "lengths_Å": {"Ti61–Cl63": 2.17}, "bonded_neighbours_Å": {"Ti61": "Cl65 2.17, Cl63 2.17, Cl64 2.17, Cl62 2.17", "Cl63": "Ti61 2.17"}, "bader_charges_e": {"Ti61": 2.03, "Cl63": -0.51}, "homo_lumo_gap_eV": {"r²SCAN+rVV10": 4.07, "HSE06-D3(BJ)": 5.11}}, {"state": "the path's start", "is": "a minimum", "energy_eV": -1.04, "lengths_Å": {"Ti61–As55": 2.61, "Cl63–In49": 3.34, "Ti61–Cl63": 2.26, "As55–In49": 2.64}, "bonded_neighbours_Å": {"In49": "As59 2.58, As43 2.60, As55 2.64", "As55": "Ti61 2.61, In49 2.64, In51 2.64, In40 2.68", "Ti61": "Cl62 2.20, Cl63 2.26, Cl65 2.27, Cl64 2.38, As55 2.61", "Cl63": "Ti61 2.26"}, "bader_charges_e": {"In49": 0.81, "As55": -0.85, "Ti61": 1.95, "Cl63": -0.58, "sum over the atoms from the gas": -0.41}, "gap_eV": {"r²SCAN+rVV10": 1.07, "HSE06-D3(BJ)": 1.68}, "dipole_e_Å": -0.4, "other_bonds_since_the_reactants": "In50–Cl65 and In52–Cl64 formed"}, {"state": "the saddle", "is": "a saddle", "energy_eV": -0.8, "lengths_Å": {"Ti61–As55": 2.45, "Cl63–In49": 2.45, "Ti61–Cl63": 3.15, "As55–In49": 2.7}, "angles_deg": {"Cl63–Ti61–As55": 75, "In49–As55–Ti61": 98, "Ti61–Cl63–In49": 87, "As55–In49–Cl63": 84}, "imaginary_wavenumber_per_cm": 73, "bonded_neighbours_Å": {"In49": "Cl63 2.45, As59 2.60, As43 2.63, As55 2.70", "As55": "Ti61 2.45, In40 2.62, In51 2.63, In49 2.70", "Ti61": "Cl65 2.20, Cl62 2.20, Cl64 2.25, As55 2.45", "Cl63": "In49 2.45"}, "bader_charges_e": {"In49": 1.0, "As55": -0.92, "Ti61": 1.89, "Cl63": -0.65, "sum over the atoms from the gas": -0.47}, "gap_eV": {"r²SCAN+rVV10": 1.19, "HSE06-D3(BJ)": 1.76}, "dipole_e_Å": -0.45}, {"state": "the path's end", "is": "a minimum", "energy_eV": -1.08, "lengths_Å": {"Ti61–As55": 2.43, "Cl63–In49": 2.38, "Ti61–Cl63": 4.79, "As55–In49": 2.78}, "bonded_neighbours_Å": {"In49": "Cl63 2.38, As59 2.61, As43 2.62, As55 2.78", "As55": "Ti61 2.43, In51 2.68, In40 2.69, In49 2.78", "Ti61": "Cl62 2.17, Cl65 2.22, Cl64 2.23, As55 2.43", "Cl63": "In49 2.38"}, "bader_charges_e": {"In49": 1.02, "As55": -0.93, "Ti61": 1.85, "Cl63": -0.64, "sum over the atoms from the gas": -0.49}, "gap_eV": {"r²SCAN+rVV10": 0.92, "HSE06-D3(BJ)": 1.45}, "dipole_e_Å": -0.28, "other_bonds_since_the_reactants": "In50–Cl65 and In52–Cl64 formed"}]}, "structures": {"about": "Positions in Å of the reacting groups and the atoms that hold them, with the vacuum along +z. The slab is periodic in its plane, so two bonded atoms may be printed a cell apart. The minima and saddles are r²SCAN+rVV10's.", "the path's start": "In40 6.49 3.11 12.67; As43 4.28 -1.58 12.71; In49 4.15 0.35 14.44; In50 4.33 6.42 14.58; In51 8.80 0.38 14.38; In52 8.53 6.37 14.56; As55 6.47 1.54 14.85; As59 2.10 1.76 15.12; Ti61 6.22 2.95 17.03; Cl62 7.38 2.60 18.87; Cl63 4.67 1.39 17.57; Cl64 8.05 4.24 16.21; Cl65 4.73 4.64 16.81", "the saddle": "In40 6.48 3.20 12.53; As43 4.27 -1.55 12.78; In49 4.13 0.18 14.76; In50 4.29 6.49 14.47; In51 8.83 0.31 14.35; In52 8.55 6.43 14.51; As55 6.48 1.48 14.52; As59 2.10 1.77 15.16; Ti61 6.62 2.32 16.82; Cl62 7.91 1.10 18.11; Cl63 4.96 -0.34 17.01; Cl64 7.93 4.12 16.50; Cl65 4.71 3.24 17.39", "the path's end": "In40 6.44 3.13 12.61; As43 4.29 -1.53 12.71; In49 4.05 0.04 14.79; In50 4.32 6.46 14.51; In51 8.82 0.35 14.38; In52 8.58 6.44 14.47; As55 6.43 1.49 14.75; As59 2.12 1.75 15.17; Ti61 6.51 3.00 16.65; Cl62 6.54 1.72 18.40; Cl63 4.48 -1.34 16.69; Cl64 8.32 4.28 16.53; Cl65 4.68 4.26 16.56"}, "run_times": ["search for the step's paths with the learned potential PET-MAD and D3(BJ) (65 atoms): 986 s on 16 vCPUs (Intel Xeon).", "first guesses at the step's saddles with the learned potential PET-MAD and D3(BJ) (65 atoms): 211 s on 16 vCPUs (AMD EPYC).", "searches for saddles and their ends with a learned potential, and not DFT, 3 runs (65 atoms): 6 to 228 s each on one shared H100.", "turning groups about their bonds, with no energies: 2 s on 4 vCPUs (AMD EPYC).", "relaxations with a learned potential, and not DFT, 2 runs (65 atoms): 24 to 34 s each on one shared H100.", "checks of the proposed structures with the learned potential PET-MAD and D3(BJ), 2 runs (65 atoms): 18 to 1,011 s each on 8 vCPUs (AMD EPYC).", "r²SCAN+rVV10 relaxation in our DFT code, with the learned potential PET-MAD choosing the steps, 7 runs (60 to 65 atoms): 46 to 226 s each on 16 vCPUs (AMD EPYC, Intel Xeon).", "r²SCAN+rVV10 single point in our DFT code, with a search for lower electronic states, 10 runs (60 to 65 atoms): 148 to 742 s each on 16 vCPUs (AMD EPYC, Intel Xeon).", "r²SCAN+rVV10 relaxation of a molecule in our DFT code, with the learned potential PET-MAD choosing the steps (5 atoms): 15 s on 8 vCPUs (AMD EPYC).", "r²SCAN+rVV10 single point of a molecule in our DFT code, with a search for lower electronic states (5 atoms): 28 s on 8 vCPUs (AMD EPYC).", "r²SCAN+rVV10 search for saddles and their ends in our DFT code, with the learned potential PET-MAD choosing the steps (65 atoms): 947 s on 16 vCPUs (AMD EPYC).", "search for the lowest product with the learned potential PET-MAD and D3(BJ) (65 atoms): 192 s on 16 vCPUs (AMD EPYC).", "rev-vdW-DF2 single point of a molecule in our DFT code, with a search for lower electronic states (5 atoms): 15 s on 8 vCPUs (AMD EPYC).", "RPBE single point of a molecule in our DFT code, with a search for lower electronic states (5 atoms): 8 s on 8 vCPUs (AMD EPYC).", "HSE06-D3(BJ) single point of a molecule in our DFT code, with a search for lower electronic states (5 atoms): 17 s on 8 vCPUs (AMD EPYC).", "rev-vdW-DF2 single point in our DFT code, with a search for lower electronic states (60 atoms): 103 s on 16 vCPUs (Intel Xeon).", "RPBE single point in our DFT code, with a search for lower electronic states (60 atoms): 162 s on 16 vCPUs (Intel Xeon).", "HSE06-D3(BJ) single point in our DFT code, with a search for lower electronic states (60 atoms): 837 s on 16 vCPUs (Intel Xeon).", "rev-vdW-DF2 single points on 3 structures in our DFT code, with a search for lower electronic states (65 atoms): 391 s on 16 vCPUs (Intel Xeon).", "RPBE single points on 3 structures in our DFT code, with a search for lower electronic states (65 atoms): 618 s on 16 vCPUs (Intel Xeon).", "HSE06-D3(BJ) single points on 3 structures in our DFT code, with a search for lower electronic states (65 atoms): 72 s on one H100.", "r²SCAN+rVV10 force constants by finite differences in our DFT code, 4 runs (60 to 65 atoms): 487 to 1,299 s each on 16 vCPUs (AMD EPYC).", "r²SCAN+rVV10 force constants by finite differences in our DFT code (5 atoms): 82 s on 8 vCPUs (AMD EPYC)."]}